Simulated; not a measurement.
{"formula": "Sr2(VO)3(SeO3)5", "space_group": "Pnma", "property": "a calculation that gave no result", "of": "relaxed structure and ground state", "method": {"name": "r²SCAN", "program": "VASP 6.6.1", "in_general": "The crystal is relaxed with density functional theory in VASP, a plane-wave PAW code, using r²SCAN, a meta-GGA functional, with spin. DFT starts from a learned potential's guess (PET-MAD or PET-OMat) where that lies near the starting structure, and from the starting structure too where the guess goes far. A few collinear magnetic orders are tried wherever a moment survives, and the relaxation keeps the starting symmetry unless such an order lowers it. All this is at 0 K, for perfectly ordered crystals, without zero-point energy, spin–orbit coupling, a Hubbard U or long-range dispersion forces. VASP gives the energies, forces and stresses, and our own optimiser moves the atoms and the cell, with the stress corrected for the finite cutoff."}, "notes": ["Its times may leave out other runs that it had begun."], "structure": {"relaxed_in": null, "starting_structure": "a measured one from the Crystallography Open Database", "before_relaxation": {"space_group": "Pnma", "cell": {"a": 16.921, "b": 10.644, "c": 9.059}, "sites": [["Sr", "4c", 0.191, 0.25, 0.1143], ["Sr", "4c", 0.2824, 0.25, 0.6449], ["V", "4c", 0.4794, 0.25, 0.5207], ["V", "8d", 0.1593, 0.5076, 0.4694], ["Se", "4c", 0.0628, 0.25, 0.6036], ["Se", "8d", 0.0471, 0.0187, 0.1825], ["Se", "8d", 0.1854, 0.5195, 0.8214], ["O", "4c", 0.044, 0.25, 0.7813], ["O", "4c", 0.4323, 0.25, 0.368], ["O", "8d", 0.0604, 0.1154, 0.0331], ["O", "8d", 0.0889, 0.6065, 0.4646], ["O", "8d", 0.0898, 0.6157, 0.1191], ["O", "8d", 0.1215, 0.0827, 0.2831], ["O", "8d", 0.1302, 0.1305, 0.6005], ["O", "8d", 0.2172, 0.5653, 0.6505], ["O", "8d", 0.2394, 0.6199, 0.9219], ["O", "8d", 0.2482, 0.1059, 0.8604]]}}, "notes_on_the_results": {"notes": ["It was stopped before it finished."]}, "run_times": {"this_calculation": ["The learned potential PET-OMat, first guess at the structure, which DFT may not use (112 atoms): 34 s on 4 vCPUs (AMD EPYC).", "VASP, r²SCAN single point, 8 runs (112 atoms, 4 k-points, light settings): from 59 min to 93 min (both of those: spin-polarised) on 16 vCPUs, summing to 10 h.", "VASP, r²SCAN single point, 3 runs (112 atoms, 18 k-points, spin-polarised): 2.1 to 3.3 h each on 32 vCPUs (AMD EPYC), summing to 8.1 h.", "The learned potential PET-OMat, finite-difference Hessian to precondition DFT's relaxation (112 atoms): 50 s on 4 vCPUs (AMD EPYC).", "VASP, r²SCAN relaxation (112 atoms, 4 k-points, spin-polarised, 6 steps): 4.1 h on 32 vCPUs (AMD EPYC).", "VASP, r²SCAN single point with band energies, unfinished (112 atoms, 18 k-points, spin-polarised): 10 h on 32 vCPUs (AMD EPYC).", "Together these used 874 vCPU-hours."]}}